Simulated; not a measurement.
{"formula": "Ba3LaTa2O9", "space_group": "P-3m1", "property": "orbital make-up of the electronic states", "method": {"name": "r²SCAN, with Löwdin's projections of the states", "program": "our DFT code", "known_error": "In our tests on 61 crystals, our DFT code and VASP agreed within 0.05 eV on a centre and 1 point on a share nine times in ten, but another choice of orbitals often changes a share by 10 to 60% of itself, and typically moves a centre by 0.1 eV, or by 0.3 for an early metal's d and 0.7 for a metal's p."}, "notes": ["Our DFT code projects the states on free atoms' orbitals, made orthogonal by Löwdin's method, and our own script averages over energy, so counts and shares are approximate.", "A shell's centre is the mean energy of the middle 80% of its filled states, over all its element's atoms, and its marks are the means around their 10% and 90% points. Its count includes its share of the bonds, so a formally empty shell has one too.", "What a shell has below the lowest energy that is counted, as in the 2s bands of N, O and F, is left out, so its count can be short.", "Energies are from the Fermi level, and states are counted down to −12 eV, or −17 for Ba 5p. A shell may have gaps between its marks, so its centre is a mean and needn't be a level. Weight in a distant band can pull a mark far out, and the centre too.", "Densities of states are of both spins, and are converged to about 5%, except beside narrow peaks and in dips. Those at the Fermi level are averaged over about 0.1 eV, so beside a steep edge they take in its tail.", "The rest of the states lies in shells that aren't named, such as most elements' outer s, or in no orbital, as between the atoms. Most metals' empty p shells aren't projected on, so their neighbours' counts and shares take in part of that weight.", "The empty d shell of Ba is projected on for the shares, and not for the counts.", "The d shells of Ba and La are wide enough to take in part of the neighbours' states, so their weight in the filled states and at the Fermi level can be too high.", "The f shell of La is empty in the free atom, so its count is mixed in from other states, and its weight in the filled states and at the Fermi level depends much on the projection.", "These states are calculated without spin–orbit coupling, which would split Ba 5p and Ta 5d."], "structure": {"cell": {"a": 5.977, "c": 7.532}, "sites": [["Ba", "1a", 0, 0, 0], ["Ba", "2d", "1/3", "2/3", 0.3135], ["La", "1b", 0, 0, 0.5], ["Ta", "2d", "1/3", "2/3", 0.8425], ["O", "3e", 0.5, 0, 0], ["O", "6i", 0.1779, 0.8221, 0.6958]], "relaxed_in": "r²SCAN", "starting_structure": "a calculated one from the Alexandria database"}, "values": {"filled_shells": {"Ba 5p": {"electrons_per_atom": 5.9, "centre_eV": -14.93, "lower_mark_eV": -15.2, "upper_mark_eV": -14.2}, "La 5d": {"electrons_per_atom": 1.4, "centre_eV": -5.84, "lower_mark_eV": -7.8, "upper_mark_eV": -1.3}, "La 4f": {"electrons_per_atom": 0.3, "centre_eV": -5.31, "lower_mark_eV": -6.8, "upper_mark_eV": -4.4}, "Ta 5d": {"electrons_per_atom": 2.5, "centre_eV": -6.73, "lower_mark_eV": -8.1, "upper_mark_eV": -1.8}, "O 2p": {"electrons_per_atom": 5.0, "centre_eV": -5.78, "lower_mark_eV": -7.7, "upper_mark_eV": -4.5}}, "states_at_the_fermi_level_per_eV_per_atom": 0.26, "mean_states_per_eV_per_atom_in_ranges_from_the_fermi_level": {"−1.5 to 0 eV": 0.045, "−0.3 to 0 eV": 0.21, "0 to 0.3 eV": 0.29, "0 to 1.5 eV": 0.36}, "shares_at_the_fermi_level_percent": {"Ta 5d": 63, "La 5d": 13, "Ba 5d": 12, "O 2p": 7, "La 4f": 1, "the rest": 3}, "states_at_the_fermi_level_per_eV_per_atom_of_its_element": {"Ba 5d": 0.16, "La 5d": 0.5, "La 4f": 0.049, "Ta 5d": 1.23, "O 2p": 0.03}}, "ground_state": {"method": "r²SCAN", "program": "our DFT code", "energy_above_hull_meV_per_atom": 44, "magnetic_order": "none"}, "notes_on_the_results": {"notes": ["Within 1.5 eV of the Fermi level the density of states, per eV and atom and averaged over about 0.1 eV, is highest (0.73) at the upper end of that range. Unaveraged, it is under 0.002, as in a gap or a very light band, from about −4.08 to −0.38 eV.", "The remaining notes are on the crystal's structure and ground state.", "The ground state's Fermi level lies about 0.4 eV above a gap of about 3.7 eV, with 1 electron between them for every 15 atoms."]}, "run_times": {"this_property": ["Our DFT code, r²SCAN single point with density of states, 2 runs (15 atoms, 245 k-points, 1,521-point k-mesh for the density of states): 25 to 27 s each on 16 vCPUs (AMD EPYC).", "Of these, the runs added for the analysis of the shells (methods run: r²SCAN) used 6.7 vCPU-minutes.", "Of these, the runs added for the analysis of the Fermi level (methods run: r²SCAN) used 7.2 vCPU-minutes.", "A calculation may also rest on runs that weren't added for it."]}}